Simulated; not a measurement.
{"formula": "CeRh3B", "space_group": "Pm-3m", "property": "magnetic ground state among collinear orders", "method": {"name": "r²SCAN", "program": "dft", "known_error": "On compounds of Ce, Yb and the actinides in our tests, it told rightly whether a magnet has a net moment or is an antiferromagnet in 29 of 41, and gave moments to 30 of 43 that have no magnetic order."}, "notes": ["The moments are spins alone, and a site's is that within a sphere whose radius is about 0.4 of its atom's shortest bond.", "The polarisation is averaged over about 0.1 eV.", "r²SCAN leaves the 4f electron of trivalent Ce at the Fermi level, which can make an insulator a metal. A partly filled 4f shell has several states in r²SCAN, and a calculation can end in one that is up to 0.1 eV per atom above the lowest."], "caution": "Some of these results are doubtful; see the notes after them.", "structure": {"cell": {"a": 4.208}, "sites": [["Ce", "1a", 0, 0, 0], ["Rh", "3c", 0, 0.5, 0.5], ["B", "1b", 0.5, 0.5, 0.5]], "relaxed_in": "r²SCAN", "starting_structure": "a measured one from the Crystallography Open Database"}, "values": {"magnetic_order": "ferromagnetic", "kind_of_order_is_decided_in_this_method": false, "net_moment_μB_per_formula_unit": 0.17, "magnetisation_T": 0.027, "site_moments_μB": {"Ce": 0.3, "Rh": -0.05}, "spin_polarisation_at_fermi_level_percent": 87, "list_of_orders": [{"order": "parallel spins", "energy_meV_per_magnetic_atom": 0}, {"order": "spins opposed in 2/3 of the Ce–Ce pairs at 4.21 Å", "energy_meV_per_magnetic_atom": 3.6}, {"order": "spins opposed in all of the Ce–Ce pairs at 4.21 Å", "energy_meV_per_magnetic_atom": 4.6}, {"order": "spins opposed in 1/3 of the Ce–Ce pairs at 4.21 Å", "energy_meV_per_magnetic_atom": 4.8}]}, "measured": ["Measurements find no magnetic order, down to about 2 K, by magnetic susceptibility, on a polycrystal (Joshi et al., arXiv:0909.0460, 2009)."], "ground_state": {"method": "r²SCAN", "program": "dft", "energy_above_hull_meV_per_atom": 0}, "notes_on_the_results": {"notes": ["By their coarse meshes of k-points, the list's energies can be several meV off.", "The magnetic order is undecided, since the lowest states are too close to rank with confidence. The values are for one of them. DFT often gives a metal weak moments that the real one lacks, so this one's may not be real.", "This is the lowest state found from five collinear starts. The list's distances and energies, per Ce, are from rougher runs with fewer k-points, on the structure relaxed from parallel spins. With the full k-points, and relaxed only where that promised a gain, the best other state lies 2.8 meV per Ce higher. The list leaves out the state without moments, which lies at +10.2."]}}